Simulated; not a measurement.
{"film": "amorphous In–Zn oxide (In:Zn = 1:1)", "defect": "an oxygen vacancy", "method": "Plane-wave PAW DFT in VASP 6.6.1, with the potentials In_d, Ga_d_GW, Zn, O and H, at 450 eV, in a periodic amorphous cell of about 72 metal atoms, made self-consistent at the one k-point (¼, ¼, ¼). Each run begins with a rough one in PBEsol, which in a charged cell gives a BRMIX warning, as it starts from neutral atoms. Every run is a single point at a structure that r²SCAN relaxed in our DFT code, in a cell that a learned potential had quenched. A defect's structure is a minimum from a search about one site. It needn't be the lowest there, nor its charge the stable one. The cell has one defect for about 100 O, and a uniform background cancels any charge. Its O are matched to the perfect film's by the least movement, which also names any vacant site, and a distance from the defect is from the nearest of that site and its H. The O K edge is the absorption of X-rays by one O's 1s electron, in the dipole approximation, as the mean of three polarisations. The cell is made self-consistent, without spin, with a whole 1s electron or half of one taken from that O and from the cell, in the meta-GGA r²SCAN or LAK. With that density held, the empty levels are found at four special k-points. A line's energy is its level, plus the cost in total energy of the whole hole in the same functional, plus one constant for each method, which puts crystalline ZnO's highest peak at 537.6 eV, the median of seven published spectra, which span 1.1 eV. Lines are Gaussians, 1 eV wide at half height, and there are no vibrations or excitations of a second electron. Everything is for 528 to 548 eV. The edge is where the cross-section first reaches 0.25 Mb, the mean energy is weighted by it, and a peak is a maximum that stands out by 3% of the highest. An initial-state shift is the depth of r²SCAN's 1s level with no hole, less the mean in the perfect cell. For that, the levels of the half of the atoms that lie furthest from the defect are aligned with the perfect cell's. The O is the hydroxyl's, or at a vacancy the one within 4 Å whose level the vacancy changes most, up or down. It's compared with the O at the same site of the perfect film. A film's spectrum would be the mean over all its O. The initial-state shifts aren't corrected for the charged defect's periodic images or background. In, Ga and Zn count as bonded to O within 2.65, 2.35 and 2.5 Å, and to H within 2.45, 2.2 and 2.25, and H to O within 1.3.", "film's_making": "The film is modelled by 7 cubic, periodic and stoichiometric cells of 162 atoms, with no surface and no hydrogen of their own. A learned potential cooled each from a melt, at 10 K/ps from 1,900 to 700 K, at no pressure. 5 more of this film's cells were dropped for beginning to crystallise. r²SCAN relaxed the cells to zero pressure, though a cube keeps a shear stress of about 1 GPa, and aged them: it put a vacancy (neutral, and +2) or a proton at each O, or a hydride beside each metal atom, relaxed, undid that and relaxed again, and kept any form that was over 0.04 eV lower with no O–O or metal–metal bond. A wider search can still find lower ones. A sputtered or ALD film isn't made so, and its structure may differ.", "known_errors": "At three sites in r²SCAN with a whole hole, a 3×3×3 mesh in place of the four k-points changed the cross-section by 1% on average, and moved the edge and peaks by at most 0.1 eV, though a faint peak can come or go. No larger cell was tried, and no second code has repeated a spectrum.", "lab_check": "Six measured peaks of crystalline β-Ga₂O₃, In₂O₃ and Mg(OH)₂ were compared with our nearest ones. On the scale that we had fixed beforehand, from the highest peaks of ZnO and MgO, r²SCAN's with a whole hole were 1.0 eV off on average, or 30% of the peaks' spacing, which misses our bar of 15%. That matched different peaks of MgO, so after seeing the spectra we set the scale here on ZnO alone. On it the miss is 0.5 eV (15%) with a whole hole in either functional, which is no fresh test. Half a hole does as well on the oxides, but gives no separate first peak in the hydroxide. The heights weren't checked, and we found no measured spectrum of a film like these or of a defect.", "series": "O K edges: oxygen vacancies in amorphous In–Zn oxide (In:Zn = 1:1)", "cell": {"name": "cell 3, site 153", "atoms_with_no_defect": "In36 Zn36 O90", "side_Å": 12.68, "film's_density_g/cm³": 6.32}, "charge": "+2", "metals_about_the_vacant_site_in_the_perfect_film": "In4", "atoms_within_4_Å_of_the_defect_or_described_below,_by_their_numbers_in_this_cell,_xyz_in_Å": "the vacant site: 0.00 0.00 0.00; In 8: 0.45 0.47 -1.68; O 151: -0.89 0.84 1.41; O 153: 0.93 -1.47 -0.85; O 110: 1.70 1.26 -0.09; In 22: 2.05 -0.83 0.77; In 12: 0.48 2.42 1.13; In 25: -2.21 -1.26 -0.98; O 158: -0.84 1.94 -2.24; O 148: -0.97 -0.98 -2.78; O 150: 1.67 -0.33 2.78; In 2: -0.61 0.00 3.32; O 111: -3.03 -1.25 0.91; O 79: -3.29 1.04 -0.60; O 157: 2.33 0.22 -2.65; In 35: -3.12 0.83 1.49; In 32: -2.16 2.76 -0.81; O 107: -1.46 -3.31 -0.93; O 81: -0.42 3.80 -0.15; O 78: -0.86 -2.11 3.08; In 9: 1.97 -1.98 -2.69", "about_this_form": ["This form is a minimum in r²SCAN, but not in HSE06. Relaxing it in HSE06 in our DFT code led to another structure, with a move of 0.5 Å. All values here, HSE06's included, are at r²SCAN's structure.", "A wider search in r²SCAN has since found a lower form at this site and charge.", "The film doesn't go back once this defect is undone, so its changes include a lasting rearrangement."], "O": "atom 157", "is": "the most changed O within 4 Å", "neighbours_(and_how_many_O_each_metal_has)": "Zn at 1.96 Å (4 O), In at 2.12 Å (5 O), In at 2.13 Å (5 O), In at 2.23 Å (5 O)", "from_the_defect_Å": 3.53, "in_the_perfect_film": "Zn at 2.04 Å (4 O), In at 2.07 Å (5 O), In at 2.14 Å (5 O), In at 2.28 Å (6 O)", "moved_from_there_Å": 0.13, "initial-state_shift_in_r²SCAN_eV": 0.37, "of_which_the_change_from_the_perfect_film_eV": -0.46, "absorption_in_the_perfect_film": {"cross-section_in_Mb_at_every_0.5_eV_from_528_eV": {"r²SCAN, whole hole": "0.00 0.00 0.00 0.00 0.00 0.02 0.09 0.17 0.37 0.70 0.91 0.97 1.01 0.97 0.78 0.56 0.49 0.55 0.63 0.71 0.82 0.80 0.65 0.57 0.56 0.54 0.51 0.48 0.45 0.41 0.37 0.33 0.30 0.29 0.31 0.31 0.30 0.29 0.30 0.31 0.33", "r²SCAN, half a hole": "0.00 0.00 0.00 0.00 0.01 0.05 0.11 0.23 0.46 0.74 0.93 1.01 1.07 1.06 0.88 0.66 0.63 0.68 0.72 0.86 1.00 0.91 0.80 0.75 0.71 0.69 0.66 0.63 0.56 0.51 0.45 0.39 0.37 0.37 0.36 0.34 0.34 0.34 0.34 0.36 0.37", "LAK, whole hole": "0.00 0.00 0.00 0.00 0.00 0.03 0.10 0.18 0.39 0.71 0.88 0.93 0.99 0.96 0.75 0.54 0.48 0.53 0.61 0.68 0.78 0.77 0.63 0.54 0.53 0.53 0.51 0.47 0.44 0.40 0.36 0.32 0.29 0.29 0.31 0.31 0.29 0.29 0.29 0.30 0.32"}, "peaks_in_eV_(and_Mb)": {"r²SCAN, whole hole": "534.1 (1.01), 538.2 (0.84)", "r²SCAN, half a hole": "534.2 (1.08), 538.0 (1.00)", "LAK, whole hole": "534.2 (0.99), 538.2 (0.80)"}, "edge_eV": {"r²SCAN, whole hole": 531.75, "r²SCAN, half a hole": 531.55, "LAK, whole hole": 531.72}, "mean_energy_eV": {"r²SCAN, whole hole": 538.24, "r²SCAN, half a hole": 538.37, "LAK, whole hole": 538.22}}, "absorption_with_the_defect": {"cross-section_in_Mb_at_every_0.5_eV_from_528_eV": {"r²SCAN, whole hole": "0.00 0.00 0.00 0.00 0.00 0.01 0.04 0.12 0.27 0.50 0.88 1.12 0.98 0.78 0.68 0.63 0.60 0.64 0.72 0.83 0.88 0.81 0.73 0.59 0.51 0.50 0.48 0.46 0.42 0.39 0.38 0.35 0.32 0.31 0.33 0.33 0.33 0.35 0.35 0.35 0.35", "r²SCAN, half a hole": "0.00 0.00 0.00 0.00 0.01 0.04 0.09 0.19 0.30 0.51 0.86 1.08 1.00 0.86 0.77 0.71 0.72 0.77 0.87 0.95 0.95 0.98 0.90 0.77 0.70 0.66 0.64 0.58 0.52 0.49 0.47 0.42 0.39 0.40 0.38 0.37 0.38 0.39 0.39 0.40 0.40", "LAK, whole hole": "0.00 0.00 0.00 0.00 0.00 0.01 0.04 0.13 0.29 0.53 0.92 1.10 0.93 0.74 0.65 0.61 0.58 0.62 0.69 0.80 0.84 0.77 0.69 0.57 0.50 0.48 0.46 0.44 0.41 0.37 0.36 0.35 0.32 0.31 0.33 0.33 0.33 0.34 0.35 0.34 0.34"}, "peaks_in_eV_(and_Mb)": {"r²SCAN, whole hole": "533.5 (1.12), 537.9 (0.88)", "r²SCAN, half a hole": "533.6 (1.08), 538.5 (0.98)", "LAK, whole hole": "533.4 (1.10), 537.9 (0.84)"}, "edge_eV": {"r²SCAN, whole hole": 531.94, "r²SCAN, half a hole": 531.8, "LAK, whole hole": 531.88}, "mean_energy_eV": {"r²SCAN, whole hole": 538.48, "r²SCAN, half a hole": 538.64, "LAK, whole hole": 538.46}}, "change_from_the_perfect_film_eV": {"edge": {"r²SCAN, whole hole": 0.19, "r²SCAN, half a hole": 0.25, "LAK, whole hole": 0.16}, "mean energy": {"r²SCAN, whole hole": 0.24, "r²SCAN, half a hole": 0.27, "LAK, whole hole": 0.24}}, "run_times": ["r²SCAN ground state, with core levels and field gradients, in VASP, 2 runs (161 to 162 atoms): 647 to 737 s each on 16 vCPUs (AMD EPYC, Intel Xeon).", "r²SCAN single point with a core hole, and its absorption at that density, in VASP, 2 runs (161 to 162 atoms): 2,240 to 2,385 s each on 16 vCPUs (AMD EPYC, Intel Xeon).", "r²SCAN single point with half a core hole, and its absorption at that density, in VASP, 2 runs (161 to 162 atoms): 1,772 to 2,252 s each on 16 vCPUs (AMD EPYC, Intel Xeon).", "LAK single point with a core hole, and its absorption at that density, in VASP, 2 runs (161 to 162 atoms): 1,755 to 1,913 s each on 16 vCPUs (AMD EPYC, Intel Xeon).", "LAK ground state, with core levels and field gradients, in VASP, 2 runs (161 to 162 atoms): 677 to 721 s each on 16 vCPUs (Intel Xeon)."]}